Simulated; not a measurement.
{"material": "amorphous ZrO₂", "defect": "Ce in place of Zr", "method": "These results are calculated by density functional theory, in the hybrid HSE06 unless a key names another functional. The film is modelled by 6 periodic cells, with no surface, which were chosen from 12 for a low energy and a wide gap. First the learned potential PET-MAD-S 1.6 quenched them from the melt at about 70 K/ps, with springs to keep hot anions from pairing. r²SCAN then aged each by keeping whichever of over 100 local disturbances lowered it, and r²SCAN+rVV10 relaxed it to zero stress. Plain r²SCAN then relaxed its atoms once more. Each site is a random Zr atom of a cell. The film only relaxes about the defect, and isn't melted or annealed with it, so an impurity that was there during growth may be bonded otherwise. Our plane-wave PAW DFT code relaxed each charge at fixed volume and spin, first in r²SCAN (500 eV) from distorted starts and from the neighbouring charges' structures, and then in HSE06 (450 eV) from the best of those, at Γ. Spin–orbit coupling and zero-point motion are left out. Charged cells have Kumagai and Oba's correction, and vertical levels that of Gake et al., both in our own code, with the film's dielectric constants from perturbation theory in r²SCAN, at Γ in one to three of its cells.", "known_error": "In our tests, mostly on vacancies, H and main-group guests in oxides and nitrides, a site's thermodynamic level in HSE06 moved by 0.05 eV in VASP at the same structures (root mean square), by 0.2 in a cell four times as large, and by 0.2 with 60% more starts, which moved a mean of six sites by 0.1. Most hardly moved, and a few by 1 eV or more. Those starts moved HSE06's vertical levels by 0.4 eV, and formation energies in both HSE06 and r²SCAN by 0.2, apart from two sites in Si₃N₄. Where we compared them, HSE06's gaps of such cells lay from about 1.5 eV under measured ones (SiO₂ and AlN) to about 1 over (Nb₂O₅), so whether a level near an edge is in a real film's gap isn't settled.", "check_against_measurements": "In HSE06, eleven vertical levels in amorphous oxides were 0.9 eV from measured absorption, photoemission and detrapping energies (root mean square), which misses our bar of 0.6, though an absorption also has the attraction that these leave out. The error in a change was 1.2 eV, against 2.1 for predicting none. HSE06's thermodynamic levels in two silicate glasses failed against redox potentials in melts: under 80% of pairs were in order, and changes were worse than predicting none. A melt compensates each charge and these cells don't, and the errors follow the defect's charge, by about 1 eV for each unit.", "definitions": "A level is the Fermi level at which two relaxed charges are equal in energy, whatever barrier lies between them. A vertical level keeps the atoms of its first charge, and has no attraction between electron and hole. Each method's edges are its own highest filled and lowest empty levels of the same cell with nothing added. They can be tail states, and they and the film's own traps can lie on the miscoordinated atoms that a fast quench leaves. U is the level at which a charge gains an electron less that at which it loses one. It is given only at sites where every carrier is on or beside the defect, and the spin on the Ce changes in both steps with no bond between anions made or broken, so its mean needn't be the difference of the mean levels. A carrier counts as spread if under about half of it lies in a sphere of 15 atoms' volume. So small a cell can't hold a shallow, hydrogen-like state. A state with no unpaired electron is spin-restricted. Each method has its own state of each charge, which is the lowest that it found, except that one with a spread carrier has to be 0.7 eV lower to count, and one with a carrier trapped elsewhere 0.5 eV. Charges that weren't tried can be lower, as the film itself can trap further carriers. A bond is any contact within 0.45 Å of the covalent radii's sum that no third atom bridges at over 80°. Formation energies have the Fermi level at the method's own valence edge, and exchange atoms with fcc Ce and ω-Zr. They leave out what the glass itself gained, where undoing the defect shows a gain. If the Ce held all the change, its formal valence would be the charge plus 4. An atom's spin or share is that in its Voronoi cell.", "charges_tried": ["+1", "0", "−1"], "site": "1 of 6", "place_angstrom": [5.27, 7.92, 9.79], "bonds_of_the_Zr_that_was_there_in_r2scan": "O at 2.01, O at 2.03, O at 2.07, O at 2.08, O at 2.17, O at 2.20 Å", "the_host_cells_atoms_by_number_of_bonds_in_r2scan": {"O": {"2": 1, "3": 48, "4": 23}, "Zr": {"5": 1, "6": 12, "7": 23}}, "structure_before_relaxing_made_from_the_r2scan_host": {"lattice_angstrom": [[10.781, -0.243, 0.271], [-0.239, 11.402, 0.036], [0.272, 0.034, 10.858]], "positions_angstrom": {"O1": [11.08, 0.84, 10.55], "O2": [0.97, 1.37, 7.25], "O3": [10.12, 6.13, 8.56], "O4": [5.57, 4.63, 1.1], "O5": [1.54, 9.35, 1.35], "O6": [9.0, 8.12, 9.72], "O7": [5.75, 11.24, 7.45], "O8": [2.54, 5.81, 5.42], "O9": [9.94, 6.13, 0.72], "O10": [10.01, 3.56, 1.99], "O11": [0.52, 10.02, 9.43], "O12": [8.1, 4.27, 5.64], "O13": [11.04, 8.69, 3.85], "O14": [5.45, 4.95, 3.89], "O15": [10.36, 9.97, 7.36], "O16": [4.99, 7.62, 0.93], "O17": [-0.52, 7.84, 6.15], "O18": [5.62, 1.86, 1.36], "O19": [8.41, 4.07, 10.84], "O20": [6.07, 11.73, 3.92], "O21": [2.15, 5.17, 8.2], "O22": [10.06, 2.67, 4.63], "O23": [7.68, 6.67, 6.72], "O24": [0.89, 3.88, 10.21], "O25": [4.41, 1.62, 6.08], "O26": [2.54, 5.73, 0.32], "O27": [3.29, 10.88, 4.7], "O28": [9.12, -0.2, 4.6], "O29": [1.23, 0.35, 2.14], "O30": [2.76, -0.11, 10.47], "O31": [3.28, 3.02, 0.6], "O32": [5.83, 7.79, 3.59], "O33": [5.27, 1.02, 9.83], "O34": [-0.43, 5.56, 4.37], "O35": [0.93, 6.89, 2.11], "O36": [8.14, 5.87, 2.97], "O37": [4.39, 6.22, 8.71], "O38": [1.71, 8.08, 8.19], "O39": [9.53, 9.22, 1.45], "O40": [6.79, 6.54, 9.44], "O41": [3.18, 8.34, 5.77], "O42": [7.19, 1.91, 5.92], "O43": [7.02, 2.24, 8.62], "O44": [8.09, 4.61, 8.17], "O45": [1.83, 4.36, 2.76], "O46": [7.95, 9.43, 6.35], "O47": [5.34, 3.95, 9.29], "O48": [3.11, 2.7, 8.68], "O49": [8.62, 0.52, 7.54], "O50": [9.14, 12.41, 2.06], "O51": [3.34, 8.42, 10.37], "O52": [5.46, 3.86, 6.73], "O53": [7.6, 7.27, 0.99], "O54": [1.35, 13.51, 4.16], "O55": [4.26, 8.84, 8.1], "O56": [7.71, 1.47, 0.09], "O57": [8.6, 8.17, 4.15], "O58": [2.2, 3.26, 6.22], "O59": [4.01, -0.4, 2.04], "O60": [6.9, -1.09, 1.78], "O61": [2.76, 11.06, 7.49], "O62": [4.19, 2.66, 3.62], "O63": [8.66, 10.75, 9.94], "O64": [9.89, 2.33, 8.91], "O65": [3.8, 6.16, 2.57], "O66": [6.35, 9.64, 9.93], "O67": [5.17, 6.74, 6.21], "O68": [7.3, 2.79, 3.3], "O69": [0.91, -0.24, 4.74], "O70": [3.38, 8.62, 3.16], "O71": [10.54, 3.9, 6.92], "O72": [5.75, 9.67, 5.21], "Zr73": [6.19, 6.28, 2.16], "Zr74": [4.95, 2.17, 7.93], "Zr75": [7.76, 9.18, 0.33], "Zr76": [7.16, 0.15, 9.12], "Zr77": [3.02, 6.83, 7.28], "Zr78": [8.75, 6.02, 10.06], "Zr79": [9.77, 7.43, 2.54], "Zr80": [0.27, 10.77, 0.55], "Zr81": [10.62, 0.96, 3.77], "Zr82": [2.57, 9.82, 9.11], "Zr83": [2.13, -1.22, 3.24], "Zr84": [5.73, 3.05, 4.8], "Zr85": [5.13, 9.99, 3.16], "Zr86": [10.4, 0.12, 8.64], "Zr87": [6.22, 5.5, 7.68], "Zr88": [3.86, 4.08, 2.33], "Zr89": [1.07, 3.33, 8.03], "Zr90": [9.64, 2.4, 0.26], "Zr91": [7.38, -0.11, 5.74], "Zr92": [3.96, 6.89, 4.46], "Zr93": [7.01, 7.96, 5.35], "Zr94": [8.51, 2.8, 7.26], "Zr95": [2.76, 7.63, 1.37], "Zr96": [10.51, 8.19, 8.39], "Zr97": [3.4, 4.5, 9.7], "Zr98": [1.14, 4.1, 4.72], "Zr99": [0.68, 5.1, 1.08], "Zr100": [4.07, 1.07, 11.47], "Zr101": [4.12, 10.05, 6.43], "Zr102": [8.82, 4.11, 3.72], "Zr103": [6.63, 3.13, 10.69], "Zr104": [2.4, 1.22, 5.74], "Zr105": [7.3, 1.0, 2.21], "Zr106": [9.49, 5.68, 6.56], "Zr107": [9.9, 9.42, 5.4], "Ce108": [5.27, 7.92, 9.79]}}, "gap_in_hse06_ev": 5.28, "gap_in_r2scan_ev": 4.11, "levels": [{"charges": "+1/0", "above_valence_edge_in_hse06_ev": 0.85, "below_conduction_edge_in_hse06_ev": 4.43, "above_valence_edge_in_r2scan_ev": 0.21, "notes_on_hse06": ["Here a carrier lies mainly on the film's atoms beyond the defect's first neighbours at charge +1, in a trap that the film has anyway or that the defect made."]}, {"charges": "0/−1", "above_valence_edge_in_hse06_ev": 3.11, "below_conduction_edge_in_hse06_ev": 2.17, "above_valence_edge_in_r2scan_ev": 2.67}], "vertical_levels": [{"from_charge": "0", "to_charge": "−1", "above_valence_edge_in_hse06_ev": 4.32, "below_conduction_edge_in_hse06_ev": 0.96}, {"from_charge": "−1", "to_charge": "0", "above_valence_edge_in_hse06_ev": 1.88, "below_conduction_edge_in_hse06_ev": 3.4}], "states_in_hse06": [{"charge": "+1", "unpaired_electrons": 1, "carriers": "some trapped elsewhere in the film", "lowest_of_the_charges_tried_at_fermi_levels": "below 0.85 eV", "formation_energy_in_r2scan_ev": 0.69, "correction_included_in_hse06_ev": 0.16, "bonds_of_the_added_Ce": "O at 2.09, O at 2.16, O at 2.17, O at 2.22, O at 2.27, O at 2.35 Å", "atoms_with_most_spin": [{"atom": "O5", "spin": 0.8, "from_the_added_atom_angstrom": 4.5, "bonds": "Zr at 2.22, Zr at 2.24, Zr at 2.27 Å"}], "other_minima": [{"uncorrected_energy_over_this_in_hse06_ev": 0.37, "unpaired_electrons": 1}, {"uncorrected_energy_over_this_in_hse06_ev": 0.55, "unpaired_electrons": 1}], "unpaired_electrons_tried_in_either_method": [1], "starts": {"HSE06": 4, "r²SCAN": 9}, "largest_force_ev_per_angstrom": 0.047, "relaxed_positions_of_atoms_that_moved_over_0.15_angstrom": {"O14": [5.63, 4.88, 3.83], "O16": [4.9, 7.54, 1.06], "O30": [2.69, -0.17, 10.62], "O40": [6.83, 6.41, 9.36], "O50": [9.23, 12.3, 1.98], "O51": [3.3, 8.52, 10.54], "O53": [7.46, 7.29, 0.87], "O66": [6.39, 9.77, 10.04], "Zr80": [0.13, 10.96, 0.54]}}, {"charge": "0", "unpaired_electrons": 0, "lowest_of_the_charges_tried_at_fermi_levels": "above 0.85 eV and below 3.11 eV", "formation_energy_in_r2scan_ev": 0.9, "bonds_of_the_added_Ce": "O at 2.10, O at 2.16, O at 2.18, O at 2.19, O at 2.29, O at 2.35 Å", "unpaired_electrons_tried_in_either_method": [0], "starts": {"HSE06": 1, "r²SCAN": 9}, "largest_force_ev_per_angstrom": 0.011, "relaxed_positions_of_atoms_that_moved_over_0.15_angstrom": {"O16": [4.89, 7.64, 1.07], "O40": [6.84, 6.38, 9.37], "O53": [7.42, 7.3, 0.84], "O66": [6.38, 9.78, 10.05]}}, {"charge": "−1", "unpaired_electrons": 1, "carriers": "on or beside the defect", "lowest_of_the_charges_tried_at_fermi_levels": "above 3.11 eV", "formation_energy_in_r2scan_ev": 3.57, "correction_included_in_hse06_ev": -0.01, "bonds_of_the_added_Ce": "O at 2.24, O at 2.29, O at 2.29, O at 2.32, O at 2.40, O at 2.45, O at 2.85 Å", "atoms_with_most_spin": [{"atom": "Ce108", "spin": 0.98}], "unpaired_electrons_tried_in_either_method": [1], "starts": {"HSE06": 1, "r²SCAN": 8}, "largest_force_ev_per_angstrom": 0.017, "relaxed_positions_of_atoms_that_moved_over_0.15_angstrom": {"O16": [4.94, 8.07, 1.34], "O27": [3.16, 10.93, 4.8], "O37": [4.39, 6.08, 8.63], "O40": [6.88, 6.18, 9.42], "O44": [8.15, 4.52, 8.03], "O53": [7.35, 7.3, 0.79], "O66": [6.43, 9.88, 10.05], "Zr85": [5.18, 9.8, 2.99], "Ce108": [5.43, 7.89, 9.9]}}]}